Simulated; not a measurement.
{"formula": "Mg14ZnVO16", "space_group": "Pmmm", "property": "magnetic ordering temperature, exchange couplings and magnons", "method": {"name": "r²SCAN linear response, with a classical Monte Carlo", "program": "The DFT code and UppASD 6.0.2"}, "notes": ["The spins are turned slightly, with all the electrons free to relax, and the energy is mapped on E = −Σ J e·e over pairs of unit vectors, so a positive J favours parallel spins.", "The magnons are from linear spin-wave theory without anisotropy.", "The response leaves out the U with which the crystal was relaxed.", "The Curie–Weiss temperature is much rougher than an ordering temperature, and can have the wrong sign where couplings compete.", "A coupling's neighbours are the number of such pairs that an atom of its first site has, on average.", "With the same couplings, quantum spins S would have mean-field and Curie–Weiss temperatures (S + 1)/S times as large as these classical ones.", "The remaining notes are on the crystal's structure and ground state.", "In our tests on oxides, the gap in r²SCAN with a U missed measured ones by 0.5 eV on average, and was about as often too wide as too narrow.", "r²SCAN+U can choose the wrong magnetic order, or give one to a crystal that really has none."], "caution": "Some of these results are doubtful; see the notes after them.", "structure": {"cell": {"a": 4.219, "b": 8.438, "c": 8.438}, "sites": [["Mg", "1a", 0, 0, 0], ["Mg", "1c", 0, 0, 0.5], ["Mg", "2o", 0.5, 0.25, 0], ["Mg", "2p", 0.5, 0.2492, 0.5], ["Mg", "2s", 0.5, 0, 0.2499], ["Mg", "2t", 0.5, 0.5, 0.2489], ["Mg", "4u", 0, 0.2496, 0.2494], ["Zn", "1e", 0, 0.5, 0], ["V", "1g", 0, 0.5, 0.5], ["O", "1b", 0.5, 0, 0], ["O", "1d", 0.5, 0, 0.5], ["O", "1f", 0.5, 0.5, 0], ["O", "1h", 0.5, 0.5, 0.5], ["O", "2m", 0, 0.2461, 0], ["O", "2n", 0, 0.2451, 0.5], ["O", "2q", 0, 0, 0.2498], ["O", "2r", 0, 0.5, 0.2473], ["O", "4v", 0.5, 0.2507, 0.25]], "relaxed_in": "r²SCAN+U (U = 1 eV on V)", "starting_structure": "a calculated one from the Materials Project"}, "values": {"neel_temperature_K": null, "mean_field_temperature_K": 188, "curie_weiss_temperature_K": -185, "model_keeps_the_order": true, "magnon_bandwidth_meV": 33, "fastest_magnon_speed_km_per_s": 21, "slowest_magnon_speed_km_per_s": 0.48, "mean_spins_with_what_they_induce_μB": {"V": 2.97}, "chief_couplings": [{"pair": "V–V", "distance_Å": 4.22, "neighbours": 2, "spins": "opposed", "J_meV": -24.1}, {"pair": "V–V", "distance_Å": 8.44, "neighbours": 2, "spins": "parallel", "J_meV": 0.19}, {"pair": "V–V", "distance_Å": 8.44, "neighbours": 4, "spins": "half opposed", "J_meV": 0.0}]}, "ground_state": {"method": "r²SCAN+U", "program": "dft", "energy_above_hull_meV_per_atom": 26, "magnetic_order": "antiferromagnetic"}, "notes_on_the_results": {"notes": ["In this calculation it is an insulator.", "All of one atom's couplings add up to: V +48.6 meV. In such a sum each counts as positive where it favours this order. The model fades them out between 7 and 14 Å, and each sum is of the faded ones, though the chief couplings are given whole. In the model, parallel spins lie 48 meV per spin above this order, with the structure held.", "In the model this order is stable against every small turn, so no spiral, canting or other order lies lower.", "In a classical Monte Carlo (UppASD) it orders at 9.3 K, against 188 K in mean field. Its couplings of over a twentieth of the strongest join the spins only into chains. The Monte Carlo's figure then rests on what little holds the order together, and on the shape of the sample that was simulated, so it isn't given as a value. Whether and where the real crystal orders would also depend on quantum fluctuations and on the anisotropy, which is left out.", "The response is on a k-mesh of 36 points, with a smearing of 0.05 eV."]}, "run_times": {"this_property": ["r²SCAN single point (64 atoms, 36 k-points, spin-polarised, light settings): 19 s on 16 vCPUs (AMD EPYC).", "r²SCAN single point with exchange couplings (64 atoms, 36 k-points, spin-polarised): 2.7 min on 16 vCPUs (Intel Xeon).", "UppASD, classical Heisenberg Monte Carlo temperature scan with the model's ground state and spin waves (2 spins and 38 couplings per cell, supercells of some thousands of spins): 2.5 min on 2 vCPUs (AMD EPYC).", "Together these used 53 vCPU-minutes."]}}